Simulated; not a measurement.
{"formula": "Zr9Mo4O3", "space_group": "P6_3/mmc", "property": "Bader charges", "method": {"name": "r²SCAN, with Bader's analysis of the density", "program": "our DFT code", "known_error": "In our tests on over 100 crystals, our DFT code's and VASP's mean charges of an element differed by 0.01 e in the median, and by about 0.3 e at most, in perchlorates, where our DFT code's match a calculation with all the electrons."}, "notes": ["Sites are numbered by element in the order of the structure's list, and are given only where an element's atoms differ by 0.05 e or more.", "A Bader charge is not an oxidation state: in a salt it's usually smaller, and in an alloy it also counts how the atoms share the space.", "Our own script averages the atoms' charges, and gives any maximum of the density on a bond between two like atoms of a non-metal or metalloid to those atoms.", "Electrons between the atoms, as in an electride, count as an atom's unless the density has a maximum there."], "values": {"mean_charges_e": {"Zr": 1.03, "Mo": -1.19, "O": -1.49}, "charges_of_unlike_sites_e": {"Zr1": 0.83, "Zr2": 1.12, "Mo1": -0.65, "Mo2": -1.37}, "mean_basin_volumes_Å3": {"Zr": 17.3, "Mo": 22.0, "O": 10.7}}, "structure": {"cell": {"a": 8.655, "c": 8.491}, "sites": [["Zr", "6h", 0.4539, 0.9078, 0.25], ["Zr", "12k", 0.2052, 0.4104, 0.5621], ["Mo", "2a", 0, 0, 0], ["Mo", "6h", 0.1077, 0.2154, 0.25], ["O", "6g", 0.5, 0, 0]], "relaxed_in": "r²SCAN", "starting_structure": "a calculated one from the Materials Cloud three-dimensional crystals database, as copied in the data set Massive Atomic Diversity"}, "ground_state": {"method": "r²SCAN", "program": "our DFT code", "energy_above_hull_meV_per_atom": 0, "magnetic_order": "none"}, "run_times": {"this_property": ["Our DFT code, r²SCAN single point with Bader charges (32 atoms, 6×6×6 k-mesh): 44 s on 16 vCPUs (AMD EPYC)."]}}